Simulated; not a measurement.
{"formula": "Sc(SO4)Cl", "space_group": "P4/nmm", "property": "spin–orbit splittings at the band edges", "method": {"name": "r²SCAN with spin–orbit coupling", "program": "dft", "known_error": "In our tests on 11 semiconductors with no atom heavier than tellurium, r²SCAN's split-off energies were typically 5% under the measured ones (in Carrier and Wei, arXiv:cond-mat/0403409), while its gaps are usually too narrow, and its spin splittings have had only one test against measurement (Sakano et al., arXiv:1205.3005)."}, "notes": ["The bands, and so the gap, were made self-consistent with spin–orbit coupling, with no atom moved.", "The crystal has an inversion, which with time reversal keeps every level twofold, so no band's spins are split.", "Coordinates of k are in the reciprocal axes of the conventional cell.", "The remaining notes are on the crystal's structure and ground state.", "The gap in r²SCAN is typically 20 to 30% too narrow, by our tests."], "structure": {"origin_choice": 2, "cell": {"a": 6.528, "c": 5.018}, "sites": [["Sc", "2c", 0.25, 0.25, 0.1934], ["S", "2a", 0.75, 0.25, 0], ["Cl", "2c", 0.25, 0.25, 0.6827], ["O", "8i", 0.25, 0.5674, 0.1723]], "relaxed_in": "r²SCAN", "starting_structure": "a calculated one, made by putting other elements into a structure from the Materials Project or the Crystallography Open Database and relaxing it with the learned potential PET-OMat"}, "values": {"r²SCAN_gap_without_the_coupling_eV": 4.51, "r²SCAN_gap_with_the_coupling_eV": 4.51, "valence_top_at": "near k = (0.29, 0, 0.5)", "conduction_bottom_at": "M", "valence_spin_splitting_meV": 0, "valence_spin_splitting_coefficient_α_eV_Å": 0, "conduction_spin_splitting_meV": 0, "conduction_spin_splitting_coefficient_α_eV_Å": 0}, "ground_state": {"method": "r²SCAN", "program": "dft", "energy_above_hull_meV_per_atom": 13, "magnetic_order": "none"}, "notes_on_the_results": {"notes": ["Without the coupling, neither edge is a threefold level that lies clear of the other bands, so no split-off energy is given."]}, "run_times": {"this_property": ["r²SCAN+SOC single point with band energies (14 atoms, 48 k-points, with a search for the band edges over many further k-points): 7 s on 16 vCPUs (Intel Xeon)."]}}